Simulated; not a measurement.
{"formula": "Sr2YTaO6", "space_group": "P2_1/c", "property": "point defect", "of": {"defect": "Sr on Y's site"}, "method": {"name": "HSE06 supercell at one k-point, with the atoms held where r²SCAN left them after a search in PBEsol, and corrected for its size", "program": "VASP 6.6.1, with our DFT code for the band gap and the permittivities, and pydefect 0.10.1 for the correction", "known_error": "This sort of defect wasn't checked systematically, but donors' levels deeper than 0.1 eV were 0.3 eV from measured ones on average, and anion vacancies' 0.5 eV; it binds localised holes less deeply than our study in r²SCAN, by up to 2 eV in the widest gaps."}, "notes": ["Charges from +3 to −1 were calculated, in a supercell of 80 atoms whose images lie 11.6 Å apart. There, at one mean-value k-point, away from Γ, VASP relaxed 15 defect structures with PBEsol, and then, with r²SCAN, the best at each charge that the defect held. A relaxation stops, often at its first step in the second functional, once it is predicted to gain under 4 meV more in the first or 8 meV in the second, and that gain is counted. One that runs out of steps may have up to 50 meV left. The size correction (after Kumagai and Oba) uses a static permittivity of 24 to 29 by axis.", "This Sr has no valence electron left to give once the defect's charge is −1, so at +1 the further holes are on the host's atoms. Only the nearest neighbours are listed, so longer bonds may be left out.", "The remaining notes are on the crystal's structure and ground state.", "In a wide-gap oxide of Ti, V, Nb, Ta, Mo or W, the gap in r²SCAN is typically 0 to 15% below the measured edge of absorption, by our tests."], "caution": "Some of these results are doubtful; see the notes after them.", "structure": {"cell": {"a": 5.808, "b": 5.883, "c": 10.069, "beta": 125.03}, "sites": [["Sr", "4e", 0.258, 0.0362, 0.7497], ["Y", "2a", 0, 0, 0], ["Ta", "2d", 0.5, 0, 0.5], ["O", "4e", 0.1848, 0.0237, 0.2655], ["O", "4e", 0.2678, 0.6973, 0.041], ["O", "4e", 0.3502, 0.226, 0.0447]], "relaxed_in": "r²SCAN", "starting_structure": "a measured one from the Crystallography Open Database"}, "values": {"host_band_gap_eV": 5.47, "stable_charges": [1, 0, -1], "transition_levels": [{"charges": "+1/0", "above_valence_band_eV": 0.72, "below_conduction_band_eV": 4.75}, {"charges": "0/-1", "above_valence_band_eV": 0.75, "below_conduction_band_eV": 4.72}]}, "ground_state": {"method": "r²SCAN", "program": "our DFT code", "energy_above_hull_meV_per_atom": 0, "magnetic_order": "none"}, "notes_on_the_results": {"notes": ["VASP then ran HSE06 on three of the defect's structures and on the perfect cell, with the atoms held. Those are the states that were stable in r²SCAN or might become so, and the hybrid hasn't tested any other charge. The valence-band top is the perfect cell's highest level, moved by r²SCAN's step from its k-point to the true top, and the gap of 5.5 eV is HSE06's by our DFT code. These values leave out spin–orbit coupling, which narrows the ground state's gap by 0.05 eV.", "As the Fermi level rises through the gap, the defect's charge goes from +1 to 0, then −1. (+1/0) lies 0.72 eV above the valence-band top and 4.75 eV below the conduction-band bottom. (0/−1) lies 0.75 eV above the valence-band top and 4.72 eV below the conduction-band bottom.", "Counting from the valence-band top, the study from r²SCAN's energies, in the same gap, has (+1/0) unsettled at 0.22 eV; (0/−1) at 1.06 eV. That study's energy at a charge of 0 isn't plain r²SCAN's, whose self-interaction tends to spread a carrier. The trapped hole's energy is taken from its orbital, as calculated in the same structure without that carrier.", "At a charge of −1, it has 6 O at 2.38 Å, where Y had 6 O at 2.24 Å. At a charge of 0, with one unpaired electron and 90% of the atoms' spin on two O, it has 6 O at 2.37 to 2.44 Å, where Y had 6 O at 2.24 Å. At a charge of +1, it has 6 O at 2.31 to 2.39 Å, where Y had 6 O at 2.24 Å, and one O atom has moved 1.3 Å off its site, and two O have formed a bond of 1.52 Å.", "At a charge of +1, HSE06 leaves a force of 1.1 eV/Å, net of any in the perfect cell, on an atom, so that state might gain up to some tenths of an eV by relaxing. With self-interaction taken out, the study in r²SCAN traps a hole 1.06 eV from the valence-band top, at a charge of 0. Methods can differ by half an eV or more on such a carrier, even on one structure.", "The charge 0 is stable by only 0.02 eV, which is within this method's error, so it may not be stable at all. In the study in r²SCAN, the last hole at a charge of +1 is bound hardly more deeply, if at all, than one that traps itself in the perfect crystal, which gains 0.72 eV with its self-interaction avoided. So it may belong or pass to the host, and that charge may not be stable. In such a compound of Ta, HSE06's gap may be too wide as well as too narrow, and the levels' depths err with it."]}, "run_times": {"this_property": ["Our DFT code, r²SCAN single point (20 atoms, 36 k-points): 21 s on 4 vCPUs (Intel Xeon).", "Our DFT code, HSE06 single point with band energies (20 atoms, 24 k-points, bands at 4 k-points): 85 s on 16 vCPUs (AMD EPYC).", "Our DFT code, r²SCAN single point with band energies (20 atoms, 64 k-points, bands at 4 k-points): 37 s on 4 vCPUs (Intel Xeon).", "Our DFT code, r²SCAN DFPT Γ-point phonons, permittivity and Born charges with their ground state (20 atoms, 36 k-points, further k-points of its own for the field's response): 33 s on 16 vCPUs (AMD EPYC).", "pydefect, finite-size charge corrections, 20 runs: 2 to 4 s each on 4 vCPUs (AMD EPYC), summing to 43 s.", "Its runs, timed or not, include those on the perfect crystal, and the semilocal search for the defect's structures."]}}